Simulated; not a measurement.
{"formula": "LaTiNbO6", "space_group": "Pna2_1", "property": "Bader charges", "method": {"name": "r²SCAN, with Bader's analysis of the density", "program": "our DFT code", "known_error": "In our tests on over 100 crystals, our DFT code's and VASP's mean charges of an element differed by 0.01 e in the median, and by about 0.3 e at most, in perchlorates, where our DFT code's match a calculation with all the electrons."}, "notes": ["Sites are numbered by element in the order of the structure's list, and are given only where an element's atoms differ by 0.05 e or more.", "A Bader charge is not an oxidation state: in a salt it's usually smaller, and in an alloy it also counts how the atoms share the space.", "Our own script averages the atoms' charges, and gives any maximum of the density on a bond between two like atoms of a non-metal or metalloid to those atoms.", "The remaining notes are on the crystal's structure and ground state.", "In a wide-gap oxide of Ti, V, Nb, Ta, Mo or W, the gap in r²SCAN is typically 0 to 15% below the measured edge of absorption, by our tests."], "values": {"mean_charges_e": {"La": 2.23, "Ti": 2.35, "Nb": 2.86, "O": -1.24}, "charges_of_unlike_sites_e": {"O1": -1.28, "O2": -1.28, "O3": -1.23, "O4": -1.22, "O5": -1.21, "O6": -1.22}, "mean_basin_volumes_Å3": {"La": 17.8, "Ti": 7.0, "Nb": 9.1, "O": 13.2}}, "structure": {"cell": {"a": 10.986, "b": 5.453, "c": 7.567}, "sites": [["La", "4a", 0.0407, 0.0421, 0], ["Ti", "4a", 0.141, 0.5328, 0.2619], ["Nb", "4a", 0.1476, 0.5346, 0.7484], ["O", "4a", 0.0267, 0.2734, 0.7136], ["O", "4a", 0.0275, 0.2716, 0.2847], ["O", "4a", 0.1244, 0.6482, 0.4966], ["O", "4a", 0.1442, 0.4599, -0.0014], ["O", "4a", 0.2091, 0.8662, 0.194], ["O", "4a", 0.212, 0.8715, 0.8015]], "relaxed_in": "r²SCAN", "starting_structure": "a calculated one from the Materials Project"}, "ground_state": {"method": "r²SCAN", "program": "our DFT code", "energy_above_hull_meV_per_atom": 0, "magnetic_order": "none"}, "run_times": {"this_property": ["Our DFT code, r²SCAN single point with Bader charges (36 atoms, 96 k-points): 47 s on 16 vCPUs (Intel Xeon)."]}}